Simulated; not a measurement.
{"formula": "ThAl4C4", "space_group": "I4/m", "property": "relaxed structure and formation energy", "method": {"name": "r²SCAN", "program": "our DFT code", "known_error": "On alloys and other crystals with few anions or none in our tests, it missed measured formation enthalpies by 0.05 eV per atom and volumes by 1.5% on average. Its competing phases and elements may have used one too. Put on one zero, their energies agreed within 0.13 meV per atom in nine of ten, but about one magnetic run in fifty ended in another state."}, "notes": ["The values with spin–orbit coupling rest on a further run, with no atom moved. All the others leave it out. In our tests on ThN and ThTe, the coupling raised the formation energy by 0.01 eV per atom in our DFT code, but by 0.06 and 0.03 in VASP.", "The hull is built from a list of measured and predicted phases of these elements, in the same method. Most of those were relaxed by a learned potential and then loosely by DFT, which in a few left the potential's cell as it was.", "In our tests the cohesive energies of Th to Cm missed by up to 1 eV per atom.", "The formation energy is relative to fcc Th, fcc Al and graphite.", "Our list of phases has no other structure of this formula, so none was compared.", "Thorium has no stable isotope, so this crystal is radioactive."], "caution": "Some of these results are doubtful; see the notes after them.", "structure": {"cell": {"a": 8.223, "c": 3.333}, "sites": [["Th", "2a", 0, 0, 0], ["Al", "8h", 0.1798, 0.3584, 0], ["C", "8h", 0.2475, 0.5892, 0]], "relaxed_in": "r²SCAN", "before_relaxation": {"source": "a calculated one from the Materials Project", "space_group": "I4/m", "cell": {"a": 8.215, "c": 3.331}, "sites": [["Th", "2a", 0, 0, 0], ["Al", "8h", 0.1798, 0.3583, 0], ["C", "8h", 0.2474, 0.5893, 0]]}}, "values": {"formation_energy_eV_per_atom": -0.334, "energy_above_hull_meV_per_atom": 0, "cohesive_energy_eV_per_atom": 5.97, "band_gap_eV": 0.18, "gap_is_direct": false, "least_direct_gap_eV": 0.57, "density_g_per_cm3": 5.72, "volume_Å3_per_atom": 12.52, "magnetic_order": "none", "formation_energy_with_spin_orbit_eV_per_atom": -0.332, "band_gap_with_spin_orbit_eV": 0.13, "least_direct_gap_with_spin_orbit_eV": 0.57, "dimensions_of_bonding": 3, "is_polar": false, "nearest_neighbours_Å": {"Al–C": 1.98, "Th–C": 2.76}, "neighbours": {"Th": "8 C at 2.76 Å, 12 Al (4 at 3.30 and 8 at 3.33 Å) and 2 Th at 3.33 Å [ThC₈ cube]", "Al": "4 C (1 at 1.98, 2 at 2.02 and 1 at 2.11 Å), 2 Al at 2.70 Å and 3 Th (1 at 3.30 and 2 at 3.33 Å) [4 more Al at 3.14 Å]", "C": "4 Al (1 at 1.98, 2 at 2.02 and 1 at 2.11 Å) and 2 Th at 2.76 Å"}, "lowest_mixture_of_other_formulas": [{"formula": "Al4C3", "space_group": "R-3m", "share_of_atoms": 0.583, "formation_energy_eV_per_atom": -0.22, "structure_is_from": "the Materials Project"}, {"formula": "Th2Al2C3", "space_group": "Pnnm", "share_of_atoms": 0.389, "formation_energy_eV_per_atom": -0.457, "structure_is_from": "the Materials Project"}, {"formula": "C", "share_of_atoms": 0.028}], "energy_above_that_mixture_meV_per_atom": -28}, "notes_on_the_results": {"notes": ["A learned potential took the relaxation's first steps, and DFT finished it. Its relaxation looked for no distortion of lower symmetry, except any that an order of spins or orbitals brings. A separate calculation of its harmonic phonons, in the same method, gave an imaginary mode. That may mean that the crystal would distort at 0 K. These values are for the structure as given.", "With a gap as narrow as this crystal's, r²SCAN can put the wrong valley lowest, as it does in Ge.", "Through its 8 C, Th shares faces with 2 Th, edges with 12 Al, and corners with 8 Al. Through its 4 C, Al shares edges with 3 Th and 2 Al, and corners with 2 Th and 8 Al (Al–C–Al 103 to 171°).", "The relaxed crystal is itself among the listed phases, one from the Materials Project, and the Materials Project or the COD lists a sample in its space group.", "No moments survive from a start with parallel spins.", "The band gap is indirect, from Γ to a point near k = (0.05, 0.62, 0). The least direct gap lies at a point near k = (0.07, 0.54, 0). Here k is in the reciprocal axes of the conventional cell.", "In r²SCAN, a gap as narrow as this crystal's is often half the real one, or less."]}, "run_times": {"relaxation_and_ground_state": ["Our DFT code, r²SCAN single point, 6 runs (9 atoms): from 5 s (160 k-points) to 9 s (375 k-points) on 4 vCPUs (AMD EPYC), summing to 43 s.", "Our DFT code, r²SCAN relaxation (9 atoms, 160 k-points, 6 steps): 10 s on 4 vCPUs (AMD EPYC).", "Our DFT code, r²SCAN single point with band energies, 3 runs (9 atoms, 192 k-points): from 6 s (bands at 10 k-points) to 10 s (bands at 167 k-points) on 4 vCPUs (AMD EPYC), summing to 24 s.", "Our DFT code, r²SCAN+SOC single point with band energies (9 atoms, 160 k-points, bands at 12 k-points): 7 s on 16 vCPUs (AMD EPYC).", "Together these used 7.0 vCPU-minutes."]}}